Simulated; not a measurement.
{"formula": "AgZnInSe3", "space_group": "Cm", "property": "Raman spectrum", "method": {"name": "harmonic modes at Γ, from force constants by displacements in r²SCAN+rVV10, and Born charges and Raman tensors by perturbation theory in r²SCAN, with Placzek's formula for a powder's areas at 532 nm and 300 K, off resonance", "program": "The DFT code, with our own scripts for the modes, their symmetries and their areas", "known_error": "In our tests on 40 insulators, half of 110 measured Raman lines were met within 1.4%, and nine in ten within 7%."}, "notes": ["Strongest means of largest area. Widths aren't calculated, and a narrow line may stand taller.", "Only a few kinds of bond are examined in naming a mode's motion, so it may also stretch others.", "Stability away from Γ wasn't calculated.", "The remaining notes are on the crystal's structure and ground state.", "r²SCAN+rVV10 puts Cu's and Ag's filled d levels too high, so such a compound's gap is typically 0.6 to 1.1 eV too narrow, and can close."], "caution": "Some of these results are doubtful; see the notes after them.", "values": {"lines_allowed_by_symmetry": 15, "strongest_line_cm-1": null, "strongest_line_percent_of_area": null, "strongest_line_efficiency_1e-9_per_cm_per_sr": null, "total_efficiency_1e-9_per_cm_per_sr": null, "lines": [{"frequency_cm-1": 28, "symmetry": "A″", "area_percent_of_strongest": null, "kinetic_energy_and_motion": "Ag 48%, Se 32%"}, {"frequency_cm-1": 56, "symmetry": "A″", "area_percent_of_strongest": null, "kinetic_energy_and_motion": "Se 36%, Zn 32%, In 32%"}, {"frequency_cm-1": 58, "symmetry": "A′", "area_percent_of_strongest": null, "kinetic_energy_and_motion": "Ag 50%, Se 22%, In 18%"}, {"frequency_cm-1": 68, "symmetry": "A′", "area_percent_of_strongest": null, "kinetic_energy_and_motion": "Ag 38%, Se 23%, In 21%"}, {"frequency_cm-1": 126, "symmetry": "A′", "area_percent_of_strongest": null, "kinetic_energy_and_motion": "Ag 34%, Se 25%, Zn 24%"}, {"frequency_cm-1": 133, "symmetry": "A′", "area_percent_of_strongest": null, "kinetic_energy_and_motion": "Se 36%, Ag 25%, Zn 25%"}, {"frequency_cm-1": 149, "symmetry": "A″", "area_percent_of_strongest": null, "kinetic_energy_and_motion": "Se 67%, Ag 31%"}, {"frequency_cm-1": 155, "symmetry": "A′", "area_percent_of_strongest": null, "kinetic_energy_and_motion": "Se 89%"}, {"frequency_cm-1": 178, "symmetry": "A′", "area_percent_of_strongest": null, "kinetic_energy_and_motion": "Se 54%, Zn 32%"}, {"frequency_cm-1": 189, "symmetry": "A″", "area_percent_of_strongest": null, "kinetic_energy_and_motion": "Se 64%, In 32%; stretches In–Se"}, {"frequency_cm-1": 192, "symmetry": "A′", "area_percent_of_strongest": null, "kinetic_energy_and_motion": "Se 85%; stretches Zn–Se and In–Se"}, {"frequency_cm-1": 200, "symmetry": "A″", "area_percent_of_strongest": null, "kinetic_energy_and_motion": "Se 56%, Zn 43%; stretches Zn–Se"}, {"frequency_cm-1": 209, "symmetry": "A′", "area_percent_of_strongest": null, "kinetic_energy_and_motion": "Se 48%, In 27%, Zn 25%; stretches In–Se and Zn–Se"}, {"frequency_cm-1": 220, "symmetry": "A′", "area_percent_of_strongest": null, "kinetic_energy_and_motion": "Se 64%, In 25%; stretches In–Se"}, {"frequency_cm-1": 234, "symmetry": "A′", "area_percent_of_strongest": null, "kinetic_energy_and_motion": "Se 62%, Zn 21%, In 17%; stretches In–Se and Zn–Se"}], "optical_modes_by_where_symmetry_allows_them": {"Raman and infrared": "10A′ + 5A″"}, "mean_electronic_permittivity": 7.8}, "structure": {"cell": {"a": 13.861, "b": 4.132, "c": 5.985, "beta": 115.6}, "sites": [["Ag", "2a", 0, 0, 0], ["Zn", "2a", 0.3405, 0, 0.3465], ["In", "2a", 0.6696, 0, 0.6629], ["Se", "2a", 0.1792, 0, 0.9424], ["Se", "2a", 0.496, 0, 0.2661], ["Se", "2a", 0.8344, 0, 0.5642]], "relaxed_in": "r²SCAN+rVV10", "starting_structure": "a calculated one, made by putting other elements into a structure from the Materials Project or the Crystallography Open Database and relaxing it with the learned potential PET-OMat"}, "ground_state": {"method": "r²SCAN+rVV10", "program": "dft", "energy_above_hull_meV_per_atom": 18, "magnetic_order": "none"}, "notes_on_the_results": {"notes": ["In r²SCAN+rVV10 the least direct gap is only 0.39 eV, under our limit of 0.7 eV, below which a response of third order depends strongly on the gap, and may not be converged. So the lines' areas are unsettled, and nothing that rests on them counts as a value.", "Its lines under 50 cm⁻¹ aren't counted among the strongest, in the shares or in the efficiencies. They lie close to the laser's own line, and their areas go nearly as the inverse square of an unsure frequency. As calculated, and in percent of the strongest line above 50 cm⁻¹, the area is 53 at 28 cm⁻¹.", "By the unsettled areas, the line of largest area above 50 cm⁻¹, at 155 cm⁻¹ and of symmetry A′, has an efficiency of 4215 × 10⁻⁹ per cm and steradian, and 22% of the area of all the transverse lines above 50 cm⁻¹. Together, they have 18767 × 10⁻⁹ per cm and steradian.", "In the vibration at 155 cm⁻¹, with the largest move of an atom taken as 0.1 Å, the first-order changes of length include +0.02 to +0.03 Å for Zn–Se (2.40 to 2.48 Å long, and changing most at 2.46), +0.01 to +0.04 Å for In–Se (2.55 to 2.63 Å long, and changing most at 2.63) and −0.13 to 0.00 Å for Ag–Se (2.62 to 2.65 Å long, and changing most at 2.63).", "With a least direct gap of only 0.39 eV in r²SCAN+rVV10, the Raman strengths are rough, and in our test a gap of 1.2 eV gave ZnO the wrong strongest line. They grow fast as a gap narrows, so any error in the gap shows in them, and a laser of 2.33 eV that is near the real gap, or above it, gives other strengths, by resonance.", "Polar modes are given at their transverse frequencies, with only the Raman area that is scattered within about 15 cm⁻¹ of those. Their longitudinal and oblique waves scatter at other frequencies, up to 250 cm⁻¹, and are left out of the lines, the total and the shares."]}, "run_times": {"this_property": ["r²SCAN+rVV10 finite-difference Γ-point phonons with their ground state (6 atoms, 243 k-points): 73 s on 16 vCPUs (AMD EPYC).", "r²SCAN DFPT permittivity and Born charges with their ground state (6 atoms, 243 k-points, further k-points of its own for the field's response): 76 s on 16 vCPUs (AMD EPYC).", "r²SCAN DFPT Raman tensors and χ⁽²⁾ with their ground state (6 atoms, 144 k-points, 700-point k-mesh for the density and further k-points of its own for the field's response): 9.2 min on 16 vCPUs (AMD EPYC).", "Together these used 3.1 vCPU-hours."]}}